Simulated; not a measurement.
{"formula": "Ca2PdGa3", "space_group": "P6_3/mmc", "property": "relaxed structure and formation energy", "method": {"name": "r²SCAN", "program": "dft", "known_error": "On alloys and other crystals with few anions or none in our tests, it missed measured formation enthalpies by 0.05 eV per atom and volumes by 1.5% on average. Its competing phases and elements may have used any of our builds. Put on one zero, their energies agreed within 0.13 meV per atom in nine of ten, but about one magnetic run in fifty ended in another state."}, "notes": ["A learned potential took the relaxation's first steps, and DFT finished it. No distortion of lower symmetry was looked for, except any that an order of spins or orbitals brings, so the crystal may be unstable against one.", "The hull is built from a list of measured and predicted phases of these elements, in the same method. Most of those were relaxed by a learned potential and then loosely by DFT, which in a few left the potential's cell as it was.", "In our tests the cohesive energies of 22 transition metals missed by 0.4 eV per atom on average, and a compound carries its elements' errors in proportion.", "The states at the Fermi level are averaged over about 0.1 eV.", "The formation energy is relative to fcc Ca, fcc Pd (ferromagnetic in r²SCAN, unlike the real metal; the moments lower that metal by about 10 meV per Pd atom) and α-Ga."], "values": {"formation_energy_eV_per_atom": -0.669, "energy_above_hull_meV_per_atom": 24, "cohesive_energy_eV_per_atom": 3.47, "band_gap_eV": 0.0, "states_at_fermi_level_per_eV_per_atom": 0.39, "unenhanced_sommerfeld_coefficient_mJ_per_K2_per_mol_of_atoms": 0.92, "density_g_per_cm3": 5.63, "volume_Å3_per_atom": 19.44, "magnetic_order": "none", "dimensions_of_bonding": 3, "is_polar": false, "nearest_neighbours_Å": {"Pd–Ga": 2.7, "Ca–Ga": 3.15}, "neighbours": {"Ca": "9 Ga (3 at 3.15 and 6 at 3.24 Å), 3 Pd at 3.24 Å and 4 Ca (3 at 3.36 and 1 at 3.37 Å)", "Pd": "6 Ga at 2.70 Å and 6 Ca at 3.24 Å [icosahedron]", "Ga": "2 Pd at 2.70 Å, 4 Ga (2 at 2.74 and 2 at 2.80 Å) and 6 Ca (2 at 3.15 and 4 at 3.24 Å) [icosahedron]"}, "lowest_mixture_of_other_formulas": [{"formula": "CaGa2", "space_group": "P6_3/mmc", "share_of_atoms": 0.5, "formation_energy_eV_per_atom": -0.601, "structure_is_from": "the Materials Project"}, {"formula": "CaPdGa", "space_group": "Pnma", "share_of_atoms": 0.5, "formation_energy_eV_per_atom": -0.773, "structure_is_by_analogy": true}], "energy_above_that_mixture_meV_per_atom": 18}, "structure": {"cell": {"a": 5.54, "c": 8.778}, "sites": [["Ca", "4f", "1/3", "2/3", 0.0581], ["Pd", "2a", 0, 0, 0], ["Ga", "6h", 0.8353, 0.6706, 0.25]], "relaxed_in": "r²SCAN", "before_relaxation": {"source": "a calculated one from the Alexandria database", "space_group": "P6_3/mmc", "cell": {"a": 5.602, "c": 8.862}, "sites": [["Ca", "4f", "1/3", "2/3", 0.0578], ["Pd", "2a", 0, 0, 0], ["Ga", "6h", 0.8359, 0.6718, 0.25]]}}, "notes_on_the_results": {"notes": ["The crystal lies 24 meV per atom above another structure of this formula, one from Alexandria in space group Cm. That structure has a formation energy of −0.694 eV per atom and 20.7 Å³ per atom, and is listed with 6 atoms in its primitive cell. On its own mesh of k-points, that structure's gap is zero in r²SCAN.", "No moments survive from a start with parallel spins."]}, "run_times": {"relaxation_and_ground_state": ["The learned potential PET-MAD, first guess at the structure, which DFT may not use (12 atoms): 14 s on 4 vCPUs (Intel Xeon).", "r²SCAN single point, 4 runs (12 atoms): from 7 s (196 k-points, light settings) to 20 s (486 k-points) on 4 vCPUs (AMD EPYC), summing to 53 s.", "r²SCAN relaxation, 2 runs (12 atoms, 4 steps): 11 s (486 k-points) and 14 s (245 k-points) on 16 vCPUs.", "r²SCAN single point with band energies (12 atoms, 245 k-points, bands at 95 k-points): 14 s on 16 vCPUs (AMD EPYC).", "Together these used 15 vCPU-minutes."]}}